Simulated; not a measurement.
{"property": "adsorption energy", "adsorbate": "O", "adsorbate_name": "oxygen atom", "adsorbate_formula": "O", "surface": "bare cubic TaN(100), distorted", "series": ["Adsorption of single atoms on bare cubic TaN(100), distorted, changing the element", "Adsorption of OHx on bare cubic TaN(100), distorted, changing the number of H", "Adsorption of O on the bare (100) faces of cubic nitrides and carbides, changing the compound"], "definition": "The energy of the slab with one adsorbate, less those of the relaxed clean slab and the free adsorbate, so that a negative one means binding. It has no zero-point, thermal or spin–orbit term.", "method": "Plane-wave PAW DFT, with a dipole correction and Gaussian smearing of 0.2 eV, extrapolated to none. r²SCAN+rVV10 relaxed the slabs at a cutoff of 570 eV with a Γ-centred 3×3 mesh. rev-vdW-DF2, vdW-DF2 and RPBE each relaxed the lowest structure and its references again, with no search of its own (so a looser form may be lower in it) and with the slab scaled to its own lattice, at 510 eV (570 for vdW-DF2). The free adsorbate is in a box, at Γ with 0.01 eV of smearing. The DFT code's cutoffs are the middle of a smooth edge, and its single points have its search for lower electronic states. The slab's runs have no spin, and that with the adsorbate was tested for a magnetic state.", "slab": "The slab was cut from the bulk crystal, with 3 atomic layers. The lowest is held at the bulk's places. The best arrangements from annealing with the learned potential PET-MAD-S were at most 0.01 eV lower in DFT. Its cell has 48 Ta and 48 N, and one adsorbate on one side, which is 0.65 per nm².", "search": "The learned potential PET-MAD with D3 and another learned potential proposed poses from 128 starts and 8 further moves. DFT took a few steps in 5 trials, and went on to relax 2. The search didn't look for reactions with the surface or for sites beneath it, which may lie lower. Starts were put in contact, so a barrier may lie between the gas and a structure here.", "known_errors": "Against 5 measured energies of small molecules on RuO₂, IrO₂ and TiN, r²SCAN+rVV10 failed our check. It missed them by 0.47 eV on average (41% of their mean), mostly binding too strongly. The other methods' errors in the energies were 31% in rev-vdW-DF2, 17% in vdW-DF2 and 36% in RPBE. Against the RPA on its own structures, on Cu, Ru, Mo and TiN, r²SCAN+rVV10 bound molecules more strongly by 0.42 eV on average (44%, in 38 cases), and atoms and radicals by 0.45 eV (12%, in 17). rev-vdW-DF2 did so by 21% and 13%. In 70 random cases, two searches that were at least as thorough as this one differed by over 0.05 eV in five (by up to 1.2 eV, or about 50%), and in a sixth only one of them found a minimum with the molecule whole. So a lower structure is missed in a few per cent or more. In 25 cases, 1.3 to 2 times the area moved the energy by 0.02 eV on average (1%), and 0.19 at most. On ten metallic faces two more held layers moved CO's and O's energies by 0.06 eV on average (2%), and by 0.13 at most. ", "notes": ["Real cubic TaN has vacancies. This perfect, thin slab distorts, which lifts one top N in four and lowers the energy by about 0.17 eV for each top Ta. That pattern is this cell's, not a measured one, and an adsorbate can change it.", "The energies here count from a higher, metastable form."], "doubts": ["Some of these results are doubtful; see the notes after them."], "adsorption_energy_eV": {"r²SCAN+rVV10": -7.19, "rev-vdW-DF2": -6.86, "vdW-DF2": null, "RPBE": -6.73}, "why_null": {"vdW-DF2": "The slab doesn't keep its form in that functional, where atoms of the clean one moved by up to 1.4 Å."}, "agreement": "The 3 functionals agree on the sign. They span 0.46 eV, or 6% of r²SCAN+rVV10's value.", "the_same_from_half_of_O2_eV": {"r²SCAN+rVV10": -4.36, "rev-vdW-DF2": -3.78, "vdW-DF2": null, "RPBE": -3.83}, "in_r²SCAN+rVV10": {"geometry": {"about": "A bond here is a distance within 0.4 Å of the sum of two covalent radii, or 0.3 Å with H.", "binding": "It is bonded to 2 Ta of the surface. Within the slab 4 Ta–N bonds opened.", "bonds_to_the_surface": {"adsorbate O to surface Ta (which had 5 N among its neighbours)": {"ang": [1.94, 1.94], "bond_index_ICOBI": [0.92, 0.85]}}, "height_of_its_lowest_O_over_the_outermost_N_ang": 1.82, "largest_move_in_the_slab_but_for_H_ang": {"Ta": 1.19}, "shortest_distance_to_its_periodic_images_ang": 12.41}, "parts_of_the_energy_eV": {"straining_the_slab": 1.49, "joining_the_two_in_those_shapes": -8.68}, "rVV10's_term_within_the_whole_eV": 0.06, "bader_charges_e": {"net_on_the_adsorbate's_atoms": -1.19, "at_its_closest_bonds_before_and_after": {"surface Ta (which had 5 N among its neighbours)": [1.82, 2.07]}}, "work_function_clean_and_covered_eV": [3.35, 3.56], "d_band_centre_of_the_clean_site_from_the_fermi_level_eV": {"Ta": 0.56}, "moments_muB": {"free_adsorbate": 2.0, "clean_slab": 0.0, "slab_with_the_adsorbate": 0.0, "of_which_on_the_adsorbate_by_hirshfeld": 0.0}, "vibrations": {"about": "Harmonic and unscaled. The slab is fixed. Modes against the surface are rough, and those under 100 cm⁻¹ aren't listed.", "adsorbed_per_cm": [626, 469, 264], "change_of_zero_point_energy_on_adsorption_eV": 0.08}, "other_relaxed_structures": [{"binding": "It is bonded to 1 Ta of the surface.", "closest_bonds": ["adsorbate O to surface Ta (which had 5 N among its neighbours), 1.72 Å"], "energy_from_the_same_zero_eV": -7.13}], "structure": {"about": "In Å, from the slab's nearest atom, with z along the outward normal.", "cell_ang": [[12.409, 0.0, 0.0], [0.0, 12.409, 0.0], [0.0, 0.0, 22.0]], "adsorbate": ["O -0.13 -1.47 1.26"], "nearest_atoms_of_the_slab": ["Ta 0.00 0.00 0.00", "Ta -0.15 -2.75 -0.20", "N -2.00 -0.76 -0.57", "N 1.77 -0.73 -0.57", "N 1.48 -3.92 -0.55", "N -0.15 -2.26 -2.10", "N -1.74 -3.97 -0.50", "N -0.13 0.55 -1.98", "Ta -3.45 -2.24 -0.84", "Ta 3.18 -2.42 -0.79", "Ta -0.11 -2.36 -5.03", "Ta -0.11 0.74 -5.03", "N -1.78 2.33 -0.61"]}}, "as_the_other_functionals_relaxed_it": {"rev-vdW-DF2": {"lattice_longer_by_percent": 0.4, "bond_from_its_O_to_Ta_ang": 1.95}, "RPBE": {"lattice_longer_by_percent": 1.2, "binding": "It is bonded to 2 Ta of the surface. Within the slab 5 Ta–N bonds opened.", "bond_from_its_O_to_Ta_ang": 1.96}}, "orbital_levels_from_the_vacuum_eV": {"about": "An empty level within 1.2 eV of the vacuum is left out.", "r²SCAN+rVV10": {"free_adsorbate": {"highest_filled": -7.89, "lowest_empty": -5.43}}}, "notes_on_the_results": {"doubts": ["With the adsorbate, r²SCAN+rVV10 has a magnetic state about 0.03 eV lower, which wasn't taken.", "An atom of the slab more than 5 Å from the adsorbate moved by 0.5 Å, so the value may depend on the size of the cell."]}, "runs_below": "They are those on the slab with its adsorbate, and any that ran out of memory. The references' had like inputs, and are left out with their warnings. The first steps were stopped after six on purpose, which the DFT code can call a failure.", "run_times": ["run in the DFT code that needed more memory, 13 runs: 147 to 418 s each on 8 vCPUs (AMD EPYC).", "relaxations with a learned potential, and not DFT (97 atoms): 13 s on one shared H100.", "search for poses with the learned potential PET-MAD-S 1.6.0 and D3 (97 atoms): 438 s on 16 vCPUs (AMD EPYC).", "r²SCAN+rVV10 first steps from several poses in the DFT code, 2 runs (97 atoms): 437 to 1,445 s each on 16 vCPUs (AMD EPYC).", "r²SCAN+rVV10 relaxation, 2 runs (97 atoms): 371 to 718 s each on 16 vCPUs (AMD EPYC).", "r²SCAN+rVV10 forces at displaced structures, for vibrations, in the DFT code (97 atoms): 804 s on 16 vCPUs (AMD EPYC).", "run in the DFT code that needed more memory: 1,323 s on 16 vCPUs (AMD EPYC).", "r²SCAN+rVV10 single point (97 atoms): 4,890 s on 32 vCPUs (AMD EPYC).", "r²SCAN+rVV10 single point (97 atoms): 508 s on 16 vCPUs (AMD EPYC).", "rev-vdW-DF2 relaxation (97 atoms): 706 s on 16 vCPUs (AMD EPYC).", "rev-vdW-DF2 single point (97 atoms): 143 s on 16 vCPUs (AMD EPYC).", "vdW-DF2 relaxation (97 atoms): 636 s on 16 vCPUs (AMD EPYC).", "vdW-DF2 single point (97 atoms): 161 s on 16 vCPUs (AMD EPYC).", "RPBE relaxation (97 atoms): 760 s on 8 vCPUs (AMD EPYC).", "RPBE single point (97 atoms): 145 s on 16 vCPUs (AMD EPYC)."]}